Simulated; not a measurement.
{"formula": "CsInO2", "space_group": "Pna2_1", "property": "Bader charges", "method": {"name": "r²SCAN, with Bader's analysis of the density", "program": "our DFT code", "known_error": "In our tests on over 100 crystals, our DFT code's and VASP's mean charges of an element differed by 0.01 e in the median, and by about 0.3 e at most, in perchlorates, where our DFT code's match a calculation with all the electrons."}, "notes": ["A Bader charge is not an oxidation state: in a salt it's usually smaller, and in an alloy it also counts how the atoms share the space.", "Our own script averages the atoms' charges, and gives any maximum of the density on a bond between two like atoms of a non-metal or metalloid to those atoms.", "The remaining notes are on the crystal's structure and ground state.", "Another structure of this formula, one from OQMD in space group I-42d, lies 7 meV per atom below the crystal.", "The gap in r²SCAN is typically 20 to 30% too narrow, by our tests."], "structure": {"cell": {"a": 6.175, "b": 9.049, "c": 6.13}, "sites": [["Cs", "4a", 0.0155, 0.1237, 0], ["In", "4a", 0.0323, 0.6247, 0.014], ["O", "4a", 0.0144, 0.5663, 0.3393], ["O", "4a", 0.1544, 0.1927, 0.454]], "relaxed_in": "r²SCAN", "starting_structure": "a calculated one from the Alexandria database"}, "values": {"mean_charges_e": {"Cs": 0.84, "In": 1.82, "O": -1.33}, "mean_basin_volumes_Å3": {"Cs": 33.6, "In": 15.6, "O": 18.2}}, "ground_state": {"method": "r²SCAN", "program": "our DFT code", "energy_above_hull_meV_per_atom": 9, "magnetic_order": "none"}, "run_times": {"this_property": ["Our DFT code, r²SCAN single point with Bader charges (16 atoms, 120 k-points): 60 s on 4 vCPUs (Intel Xeon)."]}}